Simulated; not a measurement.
{"formula": "MnCr2S4", "space_group": "Fd-3m", "property": "band gap", "method": {"name": "HSE06, without phonons or spin–orbit coupling", "program": "dft", "known_error": "In our tests on 44 magnetic insulators of 3d metals, HSE06 missed the measured gap, mostly an edge of absorption, by 0.7 eV on average, and was usually too wide."}, "notes": ["The least direct gap is taken within one spin.", "HSE06 can open a false gap in a magnetic chalcogenide, pnictide or intermetallic compound of V, Cr, Fe, Co or Ni that is really a metal, or make a real gap far too wide: in one of our tests three times the measured one.", "The remaining notes are on the crystal's structure and ground state.", "r²SCAN can choose the wrong magnetic order, or give one to a crystal that really has none."], "values": {"band_gap_eV": 2.2, "gap_type": "indirect", "valence_top_at": "Γ", "conduction_bottom_at": "X", "least_direct_gap_eV": 2.58, "least_direct_gap_at": "X"}, "structure": {"origin_choice": 2, "cell": {"a": 10.105}, "sites": [["Mn", "8a", 0.125, 0.125, 0.125], ["Cr", "16d", 0.5, 0.5, 0.5], ["S", "32e", 0.2612, 0.2612, 0.2612]], "relaxed_in": "r²SCAN", "starting_structure": "a measured one from the Crystallography Open Database"}, "ground_state": {"method": "r²SCAN", "program": "dft", "energy_above_hull_meV_per_atom": 0, "band_gap_eV": 1.45, "magnetic_order": "ferrimagnetic"}, "notes_on_the_results": {"notes": ["Both edges belong to the majority spin."]}, "run_times": {"this_property": ["HSE06 single point with band energies (14 atoms, 3×3×3 k-mesh, bands at 3 k-points, spin-polarised): 53 s on 16 vCPUs (AMD EPYC)."]}}